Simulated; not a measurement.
{"formula": "MgCu4ZnIn2", "space_group": "P4/mmm", "property": "electric field gradients and quadrupole couplings", "method": {"name": "r²SCAN", "program": "dft", "known_error": "In our tests on 74 crystals, 83 quadrupole couplings of various elements lay typically 10% from the measured ones, and within 25% four times in five, though small ones can be far off."}, "notes": ["Spin–orbit coupling is left out, which can move the gradients at and beside In. In our tests it moved some heavy elements' by next to nothing, and Bi's in Bi₂Se₃ by over half."], "caution": "Some of these results are doubtful; see the notes after them.", "values": {"sites": null}, "structure": {"cell": {"a": 4.385, "c": 6.263}, "sites": [["Mg", "1a", 0, 0, 0], ["Cu", "4i", 0, 0.5, 0.2627], ["Zn", "1d", 0.5, 0.5, 0.5], ["In", "1b", 0, 0, 0.5], ["In", "1c", 0.5, 0.5, 0]], "relaxed_in": "r²SCAN", "starting_structure": "a calculated one from the Open Quantum Materials Database"}, "ground_state": {"method": "r²SCAN", "program": "dft", "energy_above_hull_meV_per_atom": 113, "magnetic_order": "none"}, "notes_on_the_results": {"notes": ["The gradients are for atoms at rest. Vzz is the tensor's principal value of largest size, in 10²¹ V/m², and η its asymmetry. C_Q is the size of eQVzz/h, for ⁶³Cu, which has spin 3/2 and Q = −220 mb (Stone, IAEA, INDC(NDS)-0833, 2021). A site's number counts its element's sites in the structure's order. None is given as a value, since a gradient at Cu didn't settle.", "The gradient at Cu didn't settle, since its Vzz of about +0.07 changes by 0.09 on a coarser mesh of k-points.", "Vzz at other sites: Mg −0.24, Zn +0.75, In1 −3.41, In2 +3.09.", "At another element's site that isn't called unsure, a coarser mesh of k-points may change the gradient by up to a quarter, or by 0.04 × 10²¹ V/m² where it is small."]}, "run_times": {"this_property": ["r²SCAN single point with electric field gradients (8 atoms, 3,042 k-points): 8 s on 16 vCPUs (AMD EPYC).", "r²SCAN single point with electric field gradients (8 atoms, 1,400 k-points): 33 s on 4 vCPUs (Intel Xeon).", "Together these used 4.3 vCPU-minutes."]}}